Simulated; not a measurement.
{"formula": "C14H16CoO9", "space_group": "P-1", "property": "one free layer's structure and bands, and the energy to peel it off the crystal", "method": {"name": "r²SCAN+rVV10, with HSE06 for the gap that is marked so", "program": "dft", "known_error": "Layers with moments or a Hubbard U are all but untested against measurement, and in our tests of r²SCAN+rVV10 on others its exfoliation energies lay within the wide scatter of measurements for three crystals and 35% under the one measurement for a fourth, the gaps of 11 monolayers were on average a fifth narrower than tunnelling spectra give on a substrate (which itself narrows them), and the ionisation energies of three dichalcogenides were within 0.15 eV of the usual values on a substrate, so that with the narrow gaps their affinities came out 0.4 to 0.6 eV too large, while wide-gap BN's ionisation energy was 1.5 eV too small. Those tests were all without HSE06."}, "notes": ["Energies are for each Å² that the layer has in the crystal.", "The layers touch through hydrogen atoms and may be held by hydrogen bonds, which hold none of the crystals in our tests.", "The gap is called direct or indirect in the zone of the layer's magnetic cell.", "Here k is in the reciprocal vectors of the layer's cell.", "The layer's values leave out spin–orbit coupling.", "The free layer keeps the order of spins that it has within the crystal, and no other was tried.", "The shortest contact between the crystal's layers is H–O.", "The layer was relaxed with about 14 Å of vacuum between its images, keeping its symmetry, and wasn't tested for distortions or unstable vibrations. Its cell is converged to about 0.3% by its stress, with any steps made between relaxations in fixed cells.", "The space group and the ground state are the bulk crystal's, as are the sizes of the errors in the later notes, though their warnings about the method hold for the layer too.", "The remaining notes are on the crystal's structure and ground state.", "Without a U, the gap in r²SCAN+rVV10 of a compound with moments on an open d shell can be several times too narrow.", "r²SCAN+rVV10 can choose the wrong magnetic order, or give one to a crystal that really has none."], "caution": "Some of these results are doubtful; see the notes after them.", "structure": {"free_layer": {"layer_group_in_its_standard_setting": "p-1", "cell": {"a": 9.16, "b": 27.315, "gamma": 93.0}, "columns": ["element", "x", "y", "height_Å", "moment_within_its_sphere_μB"], "atoms": [["Co", 0.0, 0.0, 0.0, 2.57], ["Co", 0.0, 0.5, 0.0, -2.6], ["Co", 0.5, 0.0, 0.0, -2.57], ["Co", 0.5, 0.5, 0.0, 2.6], ["H", 0.2462, 0.7486, -4.713, 0.0], ["H", 0.7462, 0.7486, -4.713, 0.0], ["H", 0.0882, 0.6722, -4.666, 0.0], ["H", 0.5882, 0.6722, -4.666, 0.0], ["H", 0.3277, 0.8277, -3.667, 0.0], ["H", 0.8277, 0.8277, -3.667, 0.0], ["H", 0.3983, 0.6192, -3.534, 0.0], ["H", 0.8983, 0.6192, -3.534, 0.0], ["H", 0.0624, 0.0063, -2.596, 0.0], ["H", 0.5624, 0.0063, -2.596, 0.0], ["H", 0.4139, 0.5544, -1.921, 0.0], ["H", 0.9139, 0.5544, -1.921, 0.0], ["H", 0.2084, 0.4802, -1.748, 0.0], ["H", 0.7084, 0.4802, -1.748, 0.0], ["H", 0.2008, 0.0102, -1.645, 0.0], ["H", 0.7008, 0.0102, -1.645, 0.0], ["H", 0.0817, 0.4374, -1.601, 0.0], ["H", 0.5817, 0.4374, -1.601, 0.0], ["H", 0.2793, 0.5513, -0.932, 0.0], ["H", 0.7793, 0.5513, -0.932, 0.0], ["H", 0.0467, 0.8898, -0.695, 0.0], ["H", 0.5467, 0.8898, -0.695, 0.0], ["H", 0.2083, 0.3453, -0.661, 0.0], ["H", 0.7083, 0.3453, -0.661, 0.0], ["H", 0.0178, 0.8019, -0.491, 0.0], ["H", 0.5178, 0.8019, -0.491, 0.0], ["H", 0.3409, 0.1417, -0.426, 0.0], ["H", 0.8409, 0.1417, -0.426, 0.0], ["H", 0.3682, 0.7256, -0.404, 0.0], ["H", 0.8682, 0.7256, -0.404, 0.0], ["H", 0.146, 0.6808, -0.244, 0.0], ["H", 0.646, 0.6808, -0.244, 0.0], ["H", 0.354, 0.3192, 0.244, 0.0], ["H", 0.854, 0.3192, 0.244, 0.0], ["H", 0.1318, 0.2744, 0.404, 0.0], ["H", 0.6318, 0.2744, 0.404, 0.0], ["H", 0.1591, 0.8582, 0.426, 0.0], ["H", 0.6591, 0.8582, 0.426, 0.0], ["H", 0.4822, 0.1981, 0.491, 0.0], ["H", 0.9822, 0.1981, 0.491, 0.0], ["H", 0.2917, 0.6547, 0.661, 0.0], ["H", 0.7917, 0.6547, 0.661, 0.0], ["H", 0.4532, 0.1102, 0.695, 0.0], ["H", 0.9533, 0.1102, 0.695, 0.0], ["H", 0.2207, 0.4487, 0.932, 0.0], ["H", 0.7207, 0.4487, 0.932, 0.0], ["H", 0.4183, 0.5626, 1.601, 0.0], ["H", 0.9183, 0.5626, 1.601, 0.0], ["H", 0.2992, 0.9898, 1.645, 0.0], ["H", 0.7992, 0.9898, 1.645, 0.0], ["H", 0.2917, 0.5198, 1.748, 0.0], ["H", 0.7916, 0.5198, 1.748, 0.0], ["H", 0.0861, 0.4456, 1.921, 0.0], ["H", 0.5861, 0.4456, 1.921, 0.0], ["H", 0.4376, 0.9937, 2.596, 0.0], ["H", 0.9376, 0.9937, 2.596, 0.0], ["H", 0.1017, 0.3808, 3.534, 0.0], ["H", 0.6017, 0.3808, 3.534, 0.0], ["H", 0.1723, 0.1723, 3.667, 0.0], ["H", 0.6723, 0.1723, 3.667, 0.0], ["H", 0.4118, 0.3278, 4.666, 0.0], ["H", 0.9118, 0.3278, 4.666, 0.0], ["H", 0.2538, 0.2514, 4.713, 0.0], ["H", 0.7538, 0.2514, 4.713, 0.0], ["C", 0.1964, 0.7605, -3.793, 0.0], ["C", 0.6964, 0.7605, -3.793, 0.0], ["C", 0.0401, 0.6837, -3.734, 0.0], ["C", 0.5401, 0.6837, -3.734, 0.0], ["C", 0.2419, 0.8042, -3.226, 0.0], ["C", 0.7419, 0.8042, -3.226, 0.0], ["C", 0.0873, 0.7294, -3.184, 0.0], ["C", 0.5873, 0.7294, -3.184, 0.0], ["C", 0.4365, 0.654, -3.106, 0.0], ["C", 0.9365, 0.654, -3.106, 0.0], ["C", 0.1783, 0.8192, -2.015, 0.0], ["C", 0.6783, 0.8192, -2.015, 0.0], ["C", 0.0234, 0.7446, -1.963, 0.0], ["C", 0.5234, 0.7446, -1.963, 0.0], ["C", 0.3752, 0.6689, -1.884, 0.0], ["C", 0.8752, 0.6689, -1.884, 0.0], ["C", 0.07, 0.7903, -1.4, 0.0], ["C", 0.57, 0.7903, -1.4, 0.0], ["C", 0.4161, 0.7136, -1.328, 0.0], ["C", 0.9161, 0.7136, -1.328, 0.0], ["C", 0.1601, 0.883, -0.443, 0.0], ["C", 0.6601, 0.883, -0.443, 0.0], ["C", 0.3929, 0.3942, -0.323, 0.0], ["C", 0.8929, 0.3942, -0.323, 0.0], ["C", 0.2089, 0.6482, -0.12, 0.0], ["C", 0.7089, 0.6482, -0.12, 0.0], ["C", 0.2383, 0.9302, -0.001, 0.0], ["C", 0.7383, 0.9302, -0.001, 0.0], ["C", 0.2617, 0.0698, 0.001, 0.0], ["C", 0.7617, 0.0698, 0.001, 0.0], ["C", 0.2911, 0.3518, 0.12, 0.0], ["C", 0.7911, 0.3518, 0.12, 0.0], ["C", 0.1071, 0.6058, 0.323, 0.0], ["C", 0.6071, 0.6058, 0.323, 0.0], ["C", 0.3399, 0.1171, 0.443, 0.0], ["C", 0.8399, 0.1171, 0.443, 0.0], ["C", 0.0839, 0.2864, 1.328, 0.0], ["C", 0.5839, 0.2864, 1.328, 0.0], ["C", 0.43, 0.2097, 1.4, 0.0], ["C", 0.93, 0.2097, 1.4, 0.0], ["C", 0.1248, 0.3311, 1.884, 0.0], ["C", 0.6248, 0.3311, 1.884, 0.0], ["C", 0.4766, 0.2554, 1.963, 0.0], ["C", 0.9766, 0.2554, 1.963, 0.0], ["C", 0.3217, 0.1809, 2.015, 0.0], ["C", 0.8217, 0.1809, 2.015, 0.0], ["C", 0.0635, 0.346, 3.106, 0.0], ["C", 0.5635, 0.346, 3.106, 0.0], ["C", 0.4127, 0.2706, 3.184, 0.0], ["C", 0.9127, 0.2706, 3.184, 0.0], ["C", 0.2581, 0.1958, 3.226, 0.0], ["C", 0.7581, 0.1958, 3.226, 0.0], ["C", 0.4599, 0.3163, 3.734, 0.0], ["C", 0.9599, 0.3163, 3.734, 0.0], ["C", 0.3036, 0.2395, 3.793, 0.0], ["C", 0.8036, 0.2395, 3.793, 0.0], ["O", 0.107, 0.9915, -1.837, 0.02], ["O", 0.607, 0.9915, -1.837, -0.02], ["O", 0.1038, 0.4732, -1.684, -0.02], ["O", 0.6038, 0.4732, -1.684, 0.02], ["O", 0.2339, 0.8629, -1.536, 0.0], ["O", 0.7339, 0.8629, -1.536, 0.0], ["O", 0.2767, 0.6357, -1.342, 0.0], ["O", 0.7767, 0.6357, -1.342, 0.0], ["O", 0.3588, 0.5323, -1.339, 0.02], ["O", 0.8588, 0.5323, -1.339, -0.02], ["O", 0.4922, 0.3852, -1.114, 0.0], ["O", 0.9922, 0.3852, -1.114, 0.0], ["O", 0.3319, 0.0432, -0.801, -0.02], ["O", 0.8319, 0.0432, -0.801, 0.02], ["O", 0.3664, 0.9396, -0.387, -0.02], ["O", 0.8664, 0.9396, -0.387, 0.02], ["O", 0.134, 0.5633, -0.129, -0.03], ["O", 0.634, 0.5633, -0.129, 0.03], ["O", 0.366, 0.4367, 0.129, 0.03], ["O", 0.866, 0.4367, 0.129, -0.03], ["O", 0.1336, 0.0604, 0.387, 0.02], ["O", 0.6336, 0.0604, 0.387, -0.02], ["O", 0.1681, 0.9568, 0.801, 0.02], ["O", 0.6681, 0.9568, 0.801, -0.02], ["O", 0.0078, 0.6148, 1.114, 0.0], ["O", 0.5078, 0.6148, 1.114, 0.0], ["O", 0.1412, 0.4677, 1.339, -0.02], ["O", 0.6412, 0.4677, 1.339, 0.02], ["O", 0.2233, 0.3643, 1.342, 0.0], ["O", 0.7233, 0.3643, 1.342, 0.0], ["O", 0.2661, 0.1371, 1.536, 0.0], ["O", 0.7661, 0.1371, 1.536, 0.0], ["O", 0.3962, 0.5268, 1.684, 0.02], ["O", 0.8962, 0.5268, 1.684, -0.02], ["O", 0.393, 0.0085, 1.837, -0.02], ["O", 0.893, 0.0085, 1.837, 0.02]], "relaxed_in": "r²SCAN+rVV10"}, "bulk_crystal": {"cell": {"a": 4.647, "b": 5.56, "c": 26.436, "alpha": 89.32, "beta": 90.49, "gamma": 85.87}, "sites": [["Co", "1a", 0, 0, 0], ["Co", "1f", 0.5, 0, 0.5], ["H", "2i", 0.049, 0.5333, 0.6384], ["H", "2i", 0.0461, 0.2955, 0.5056], ["H", "2i", 0.0502, 0.8673, 0.875], ["H", "2i", 0.0641, 0.4157, 0.2764], ["H", "2i", 0.0588, 0.1761, 0.8064], ["H", "2i", 0.0689, 0.9391, 0.4331], ["H", "2i", 0.1808, 0.5402, 0.9644], ["H", "2i", 0.2782, 0.379, 0.4652], ["H", "2i", 0.2006, 0.6351, 0.0967], ["H", "2i", 0.2497, 0.5464, 0.1952], ["H", "2i", 0.3088, 0.6801, 0.6747], ["H", "2i", 0.2722, 0.3231, 0.7279], ["H", "2i", 0.3148, 0.7213, 0.4288], ["H", "2i", 0.385, 0.737, 0.3426], ["H", "2i", 0.3765, 0.8104, 0.1419], ["H", "2i", 0.4114, 0.7311, 0.9686], ["C", "2i", 0.1656, 0.6976, 0.6416], ["C", "2i", 0.2051, 0.0818, 0.3138], ["C", "2i", 0.2024, 0.8484, 0.8442], ["C", "2i", 0.2075, 0.2538, 0.2759], ["C", "2i", 0.2079, 0.0168, 0.8062], ["C", "2i", 0.3486, 0.721, 0.5949], ["C", "2i", 0.3927, 0.8703, 0.3124], ["C", "2i", 0.4023, 0.6441, 0.8439], ["C", "2i", 0.4, 0.2208, 0.235], ["C", "2i", 0.4032, 0.3908, 0.1948], ["C", "2i", 0.4059, 0.9893, 0.766], ["C", "2i", 0.4084, 0.7007, 0.108], ["C", "2i", 0.4175, 0.1619, 0.7266], ["C", "2i", 0.485, 0.1353, 0.9329], ["O", "2i", 0.0304, 0.0966, 0.3547], ["O", "2i", 0.2339, 0.6784, 0.9837], ["O", "2i", 0.2348, 0.1849, 0.9495], ["O", "2i", 0.2495, 0.3187, 0.5001], ["O", "2i", 0.2183, 0.8375, 0.4515], ["O", "2i", 0.2695, 0.8834, 0.5628], ["O", "2i", 0.3475, 0.0439, 0.0535], ["O", "2i", 0.379, 0.492, 0.884], ["O", "2i", 0.4336, 0.4247, 0.4083]], "relaxed_in": "r²SCAN+rVV10", "starting_structure": "a measured one from the Crystallography Open Database"}}, "values": {"exfoliation_energy_meV_per_Å2": 20.7, "exfoliation_energy_meV_per_atom": 34, "layer_band_gap_eV": 1.35, "layer_gap_is_direct": null, "layer_least_direct_gap_eV": 1.35, "layer_least_direct_gap_at": "k = (0.5, 0)", "layer_band_gap_hse06_eV": 3.7, "layer_ionisation_energy_eV": 4.52, "layer_electron_affinity_eV": 3.17, "layer_magnetic_order": "antiferromagnetic", "layer_thickness_between_outermost_nuclei_Å": 9.43, "layer_strain_when_freed_percent": {"least": -6.9, "greatest": 1.2}, "layer_spacing_in_the_crystal_Å": 5.14, "shortest_contact_between_layers_Å": 1.79}, "ground_state": {"method": "r²SCAN+rVV10", "program": "dft", "energy_above_hull_meV_per_atom": 166, "magnetic_order": "antiferromagnetic", "kind_of_order_is_decided_in_this_method": false}, "notes_on_the_results": {"notes": ["The layer changes its shape when it's freed, with atoms moving by up to 1.0 Å.", "The layer's gap comes out indirect, with its valence top at k = (0, 0.5) and its conduction bottom at k = (0.5, 0), but by under 0.1 eV, too little for the method to settle.", "In HSE06, by the DFT code, at the same positions and without spin–orbit coupling, the layer's gap is 3.70 eV. The crystal's gap in HSE06 is 3.67 eV.", "The cell given is the layer's magnetic one, with 2 times the area of its chemical cell."]}, "run_times": {"this_property": ["r²SCAN+rVV10 single point, 11 runs (160 atoms, spin-polarised): from 90 s (3 k-points, cell with vacuum) to 2.4 min (18 k-points) on 16 vCPUs (AMD EPYC), summing to 21 min.", "r²SCAN+rVV10 relaxation in a fixed cell, 10 runs (160 atoms, spin-polarised): from 1.9 min (18 k-points, 9 steps) to 6.5 min (3 k-points, cell with vacuum, 13 steps) on 16 vCPUs (AMD EPYC), summing to 41 min.", "r²SCAN+rVV10 single point with band energies, 2 runs (160 atoms, 3 k-points, spin-polarised, cell with vacuum): 3.8 min (bands at 17 k-points) and 4.7 min (bands at 28 k-points) on 16 vCPUs (AMD EPYC).", "HSE06 single point with band energies, 2 runs (160 atoms, bands at 2 k-points, spin-polarised): 4.2 min (6 k-points) and 7.3 min (2 k-points, cell with vacuum) on 32 vCPUs.", "Together these used 25 vCPU-hours."]}}